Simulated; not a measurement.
{"series": "A free film of a compound in the phase tetragonal (P4₂/nmc) with (110) faces, 6 layers of cations thick, at its crystal's own lattice, with 2 × (NH3 taken up) on each face of the cell", "what_changes": "the compound", "about": "These values are gathered from the members' own records, and the series may have further members that aren't given here. A pair of members is compared in the methods that have both. The methods disagree on it if two put it in opposite orders, each by more than any stated margin, and it's otherwise too close to tell if one is within that margin. Signs are counted likewise. A percentage is null where the mean size is within the margin. Agreement between methods doesn't show that they're right.", "quantities": [{"quantity": "the mean surface energy of its two faces, against free NH3 at 0 K, in J/m²", "methods_and_checks": ["Single points, in VASP unless another code is named, on r²SCAN+rVV10 structures that the learned potential PET-MAD searched, at 0 K with static nuclei. One-shot HSE06 is HSE06's energy and levels on r²SCAN+rVV10's orbitals, without self-consistency. r²SCAN+rVV10's adsorption energies of water, with no vibrations, against 10 heats measured on oxides' powders: 39% off on average (our mark is 25%), and 10 are too large in size; the changes between them are 59% off (mark 50%), and 26 of 33 go the right way. This missed our marks. r²SCAN+rVV10's adsorption energies of water and ammonia, with no vibrations, against 6 from thermal desorption off single faces of TiO2 and MgO: 24% off on average (our mark is 25%), and 5 are too large in size; the changes between them are 40% off (mark 50%), and 6 of 6 go the right way. This met our marks. r²SCAN+rVV10's surface energies with water, against 7 measured on powders: 62% off on average (our mark is 25%), and 0 are too large in size; the changes between them are 92% off (mark 50%), and 13 of 17 go the right way. This missed our marks. A search with twice the effort, from another seed, found a lower form, by over 0.02 J/m², in 3 of 34 films with an ending or moved ions that keep their phase. The largest gain was 0.09 J/m², or 8% of their mean surface energy. The records give the forms so found, but a film with no such start may have missed as much."], "members": [{"member": "HfO2", "note": "A film that we count as having left this phase is 0.89 J/m² lower in r²SCAN+rVV10. Any faces with which it leaves its phase are passed over, so its faces needn't be those that it has at other thicknesses.", "r²SCAN+rVV10": 0.993, "r²SCAN": 0.98, "PBEsol": 0.813, "LDA": 0.503, "one-shot HSE06": 1.07, "HSE06": 1.062}, {"member": "ZrO2", "note": "A film that we count as having left this phase is 0.61 J/m² lower in r²SCAN+rVV10. Any faces with which it leaves its phase are passed over, so its faces needn't be those that it has at other thicknesses. The bare film that its change counts from is only metastable, 0.54 J/m² over one that has left the phase, in r²SCAN+rVV10.", "r²SCAN+rVV10": 0.9, "r²SCAN": 0.893, "PBEsol": 0.732, "LDA": 0.436, "one-shot HSE06": 0.983, "HSE06": 0.978}, {"member": "Hf0.5Zr0.5O2", "note": "A film that we count as having left this phase is 0.71 J/m² lower in r²SCAN+rVV10. The first empty level of the film lies so near the vacuum's that it may be a state of the vacuum. Any faces with which it leaves its phase are passed over, so its faces needn't be those that it has at other thicknesses. The bare film that its change counts from is only metastable, 0.64 J/m² over one that has left the phase, in r²SCAN+rVV10.", "r²SCAN+rVV10": 0.925, "r²SCAN": 0.889, "PBEsol": 0.767, "LDA": 0.558, "one-shot HSE06": 1.008, "HSE06": 1.0}], "agreement": {"margin": 0.02, "all methods": {"on_each_member's_sign": {"agree": 3, "disagree": 0}, "on_each_pair's_order": {"agree": 1, "disagree": 1, "too_close_to_tell": 1}}, "r²SCAN against r²SCAN+rVV10": {"on_each_member's_sign": {"agree": 3, "disagree": 0}, "on_each_pair's_order": {"agree": 2, "disagree": 0, "too_close_to_tell": 1}, "mean_difference": -0.0187, "mean_absolute_difference_as_percent_of_the_mean_size": 2.0, "mean_absolute_difference_in_changes_between_members_as_percent_of_their_mean_size": 31.2}, "PBEsol against r²SCAN+rVV10": {"on_each_member's_sign": {"agree": 3, "disagree": 0}, "on_each_pair's_order": {"agree": 3, "disagree": 0}, "mean_difference": -0.169, "mean_absolute_difference_as_percent_of_the_mean_size": 18.0, "mean_absolute_difference_in_changes_between_members_as_percent_of_their_mean_size": 23.7}, "LDA against r²SCAN+rVV10": {"on_each_member's_sign": {"agree": 3, "disagree": 0}, "on_each_pair's_order": {"agree": 2, "disagree": 1}, "mean_difference": -0.44, "mean_absolute_difference_as_percent_of_the_mean_size": 46.9, "mean_absolute_difference_in_changes_between_members_as_percent_of_their_mean_size": 132.3}, "one-shot HSE06 against r²SCAN+rVV10": {"on_each_member's_sign": {"agree": 3, "disagree": 0}, "on_each_pair's_order": {"agree": 3, "disagree": 0}, "mean_difference": 0.081, "mean_absolute_difference_as_percent_of_the_mean_size": 8.6, "mean_absolute_difference_in_changes_between_members_as_percent_of_their_mean_size": 6.5}, "HSE06 against r²SCAN+rVV10": {"on_each_member's_sign": {"agree": 3, "disagree": 0}, "on_each_pair's_order": {"agree": 3, "disagree": 0}, "mean_difference": 0.074, "mean_absolute_difference_as_percent_of_the_mean_size": 7.9, "mean_absolute_difference_in_changes_between_members_as_percent_of_their_mean_size": 9.7}}}, {"quantity": "the film's energy over the compound's usual crystal, against free NH3 at 0 K, in meV per cation", "methods_and_checks": ["Single points, in VASP unless another code is named, on r²SCAN+rVV10 structures that the learned potential PET-MAD searched, at 0 K with static nuclei. One-shot HSE06 is HSE06's energy and levels on r²SCAN+rVV10's orbitals, without self-consistency. r²SCAN+rVV10's adsorption energies of water, with no vibrations, against 10 heats measured on oxides' powders: 39% off on average (our mark is 25%), and 10 are too large in size; the changes between them are 59% off (mark 50%), and 26 of 33 go the right way. This missed our marks. r²SCAN+rVV10's adsorption energies of water and ammonia, with no vibrations, against 6 from thermal desorption off single faces of TiO2 and MgO: 24% off on average (our mark is 25%), and 5 are too large in size; the changes between them are 40% off (mark 50%), and 6 of 6 go the right way. This met our marks. r²SCAN+rVV10's surface energies with water, against 7 measured on powders: 62% off on average (our mark is 25%), and 0 are too large in size; the changes between them are 92% off (mark 50%), and 13 of 17 go the right way. This missed our marks. A search with twice the effort, from another seed, found a lower form, by over 0.02 J/m², in 3 of 34 films with an ending or moved ions that keep their phase. The largest gain was 0.09 J/m², or 8% of their mean surface energy. The records give the forms so found, but a film with no such start may have missed as much."], "members": [{"member": "HfO2", "note": "A film that we count as having left this phase is 0.89 J/m² lower in r²SCAN+rVV10. Any faces with which it leaves its phase are passed over, so its faces needn't be those that it has at other thicknesses.", "r²SCAN+rVV10": 396.5, "r²SCAN": 412.7, "PBEsol": 354.8, "LDA": 250.6, "one-shot HSE06": 445.0, "HSE06": 441.9}, {"member": "ZrO2", "note": "A film that we count as having left this phase is 0.61 J/m² lower in r²SCAN+rVV10. Any faces with which it leaves its phase are passed over, so its faces needn't be those that it has at other thicknesses. The bare film that its change counts from is only metastable, 0.54 J/m² over one that has left the phase, in r²SCAN+rVV10.", "r²SCAN+rVV10": 308.5, "r²SCAN": 325.5, "PBEsol": 280.1, "LDA": 174.6, "one-shot HSE06": 367.0, "HSE06": 364.4}, {"member": "Hf0.5Zr0.5O2", "note": "A film that we count as having left this phase is 0.71 J/m² lower in r²SCAN+rVV10. The first empty level of the film lies so near the vacuum's that it may be a state of the vacuum. Any faces with which it leaves its phase are passed over, so its faces needn't be those that it has at other thicknesses. The bare film that its change counts from is only metastable, 0.64 J/m² over one that has left the phase, in r²SCAN+rVV10.", "r²SCAN+rVV10": 347.2, "r²SCAN": 356.6, "PBEsol": 315.9, "LDA": 236.9, "one-shot HSE06": 400.8, "HSE06": 397.7}], "agreement": {"margin": 3.0, "all methods": {"on_each_member's_sign": {"agree": 3, "disagree": 0}, "on_each_pair's_order": {"agree": 3, "disagree": 0}}, "r²SCAN against r²SCAN+rVV10": {"on_each_member's_sign": {"agree": 3, "disagree": 0}, "on_each_pair's_order": {"agree": 3, "disagree": 0}, "mean_difference": 14.2, "mean_absolute_difference_as_percent_of_the_mean_size": 4.0, "mean_absolute_difference_in_changes_between_members_as_percent_of_their_mean_size": 8.6}, "PBEsol against r²SCAN+rVV10": {"on_each_member's_sign": {"agree": 3, "disagree": 0}, "on_each_pair's_order": {"agree": 3, "disagree": 0}, "mean_difference": -33.8, "mean_absolute_difference_as_percent_of_the_mean_size": 9.6, "mean_absolute_difference_in_changes_between_members_as_percent_of_their_mean_size": 15.1}, "LDA against r²SCAN+rVV10": {"on_each_member's_sign": {"agree": 3, "disagree": 0}, "on_each_pair's_order": {"agree": 3, "disagree": 0}, "mean_difference": -130.0, "mean_absolute_difference_as_percent_of_the_mean_size": 37.1, "mean_absolute_difference_in_changes_between_members_as_percent_of_their_mean_size": 40.5}, "one-shot HSE06 against r²SCAN+rVV10": {"on_each_member's_sign": {"agree": 3, "disagree": 0}, "on_each_pair's_order": {"agree": 3, "disagree": 0}, "mean_difference": 53.5, "mean_absolute_difference_as_percent_of_the_mean_size": 15.3, "mean_absolute_difference_in_changes_between_members_as_percent_of_their_mean_size": 11.4}, "HSE06 against r²SCAN+rVV10": {"on_each_member's_sign": {"agree": 3, "disagree": 0}, "on_each_pair's_order": {"agree": 3, "disagree": 0}, "mean_difference": 50.6, "mean_absolute_difference_as_percent_of_the_mean_size": 14.4, "mean_absolute_difference_in_changes_between_members_as_percent_of_their_mean_size": 11.9}}}, {"quantity": "the film's gap, in eV", "methods_and_checks": ["Single points, in VASP unless another code is named, on r²SCAN+rVV10 structures that the learned potential PET-MAD searched, at 0 K with static nuclei. One-shot HSE06 is HSE06's energy and levels on r²SCAN+rVV10's orbitals, without self-consistency. The crystals' ionisation energies in HSE06, one-shot or self-consistent, against 9 from photoemission on oxides and GaN: 7% off on average (our mark is 10%), and 3 are too large in size; the changes between them are 71% off (mark 50%), and 24 of 27 go the right way. This missed our marks. A search with twice the effort, from another seed, found a lower form, by over 0.02 J/m², in 3 of 34 films with an ending or moved ions that keep their phase. The largest gain was 0.09 J/m², or 8% of their mean surface energy. The records give the forms so found, but a film with no such start may have missed as much. With hydrogen on the faces, the levels depend on which of several nearly tied arrangements is lowest. In 33 of our first 94 watered films with several forms, those within 0.1 eV of each other differed by over 0.5 eV in the vacuum's step, and by up to 1.9 eV, or 30% of an ionisation energy. One-shot gaps are wider than self-consistent ones by 10% in TiO2, 32% in CeO2, and within 5% of them in our other compounds that had both."], "members": [{"member": "HfO2", "note": "A film that we count as having left this phase is 0.89 J/m² lower in r²SCAN+rVV10. Any faces with which it leaves its phase are passed over, so its faces needn't be those that it has at other thicknesses.", "r²SCAN+rVV10": 4.11, "one-shot HSE06": 5.01, "HSE06": 4.8}, {"member": "ZrO2", "note": "A film that we count as having left this phase is 0.61 J/m² lower in r²SCAN+rVV10. Any faces with which it leaves its phase are passed over, so its faces needn't be those that it has at other thicknesses. The bare film that its change counts from is only metastable, 0.54 J/m² over one that has left the phase, in r²SCAN+rVV10.", "r²SCAN+rVV10": 4.23, "one-shot HSE06": 5.26, "HSE06": 4.97}, {"member": "Hf0.5Zr0.5O2", "note": "A film that we count as having left this phase is 0.71 J/m² lower in r²SCAN+rVV10. The first empty level of the film lies so near the vacuum's that it may be a state of the vacuum. Any faces with which it leaves its phase are passed over, so its faces needn't be those that it has at other thicknesses. The bare film that its change counts from is only metastable, 0.64 J/m² over one that has left the phase, in r²SCAN+rVV10.", "r²SCAN+rVV10": 3.72, "one-shot HSE06": 4.39, "HSE06": 4.29}], "agreement": {"margin": 0.05, "all methods": {"on_each_member's_sign": {"agree": 3, "disagree": 0}, "on_each_pair's_order": {"agree": 3, "disagree": 0}}, "one-shot HSE06 against r²SCAN+rVV10": {"on_each_member's_sign": {"agree": 3, "disagree": 0}, "on_each_pair's_order": {"agree": 3, "disagree": 0}, "mean_difference": 0.867, "mean_absolute_difference_as_percent_of_the_mean_size": 21.6, "mean_absolute_difference_in_changes_between_members_as_percent_of_their_mean_size": 70.6}, "HSE06 against r²SCAN+rVV10": {"on_each_member's_sign": {"agree": 3, "disagree": 0}, "on_each_pair's_order": {"agree": 3, "disagree": 0}, "mean_difference": 0.667, "mean_absolute_difference_as_percent_of_the_mean_size": 16.6, "mean_absolute_difference_in_changes_between_members_as_percent_of_their_mean_size": 33.3}}}, {"quantity": "the crystal's ionisation energy through the film's faces, as their mean, in eV", "methods_and_checks": ["Single points, in VASP unless another code is named, on r²SCAN+rVV10 structures that the learned potential PET-MAD searched, at 0 K with static nuclei. One-shot HSE06 is HSE06's energy and levels on r²SCAN+rVV10's orbitals, without self-consistency. The crystals' ionisation energies in HSE06, one-shot or self-consistent, against 9 from photoemission on oxides and GaN: 7% off on average (our mark is 10%), and 3 are too large in size; the changes between them are 71% off (mark 50%), and 24 of 27 go the right way. This missed our marks. A search with twice the effort, from another seed, found a lower form, by over 0.02 J/m², in 3 of 34 films with an ending or moved ions that keep their phase. The largest gain was 0.09 J/m², or 8% of their mean surface energy. The records give the forms so found, but a film with no such start may have missed as much. With hydrogen on the faces, the levels depend on which of several nearly tied arrangements is lowest. In 33 of our first 94 watered films with several forms, those within 0.1 eV of each other differed by over 0.5 eV in the vacuum's step, and by up to 1.9 eV, or 30% of an ionisation energy. One-shot gaps are wider than self-consistent ones by 10% in TiO2, 32% in CeO2, and within 5% of them in our other compounds that had both."], "members": [{"member": "HfO2", "note": "A film that we count as having left this phase is 0.89 J/m² lower in r²SCAN+rVV10. Any faces with which it leaves its phase are passed over, so its faces needn't be those that it has at other thicknesses.", "r²SCAN+rVV10": 5.53, "one-shot HSE06": 6.24, "HSE06": 6.2}, {"member": "ZrO2", "note": "A film that we count as having left this phase is 0.61 J/m² lower in r²SCAN+rVV10. Any faces with which it leaves its phase are passed over, so its faces needn't be those that it has at other thicknesses. The bare film that its change counts from is only metastable, 0.54 J/m² over one that has left the phase, in r²SCAN+rVV10.", "r²SCAN+rVV10": 5.47, "one-shot HSE06": 6.2, "HSE06": 6.16}, {"member": "Hf0.5Zr0.5O2", "note": "A film that we count as having left this phase is 0.71 J/m² lower in r²SCAN+rVV10. The first empty level of the film lies so near the vacuum's that it may be a state of the vacuum. Any faces with which it leaves its phase are passed over, so its faces needn't be those that it has at other thicknesses. The bare film that its change counts from is only metastable, 0.64 J/m² over one that has left the phase, in r²SCAN+rVV10.", "r²SCAN+rVV10": 4.6, "one-shot HSE06": 5.31, "HSE06": 5.23}], "agreement": {"margin": 0.05, "all methods": {"on_each_member's_sign": {"agree": 3, "disagree": 0}, "on_each_pair's_order": {"agree": 2, "disagree": 0, "too_close_to_tell": 1}}, "one-shot HSE06 against r²SCAN+rVV10": {"on_each_member's_sign": {"agree": 3, "disagree": 0}, "on_each_pair's_order": {"agree": 2, "disagree": 0, "too_close_to_tell": 1}, "mean_difference": 0.717, "mean_absolute_difference_as_percent_of_the_mean_size": 13.8, "mean_absolute_difference_in_changes_between_members_as_percent_of_their_mean_size": 2.2}, "HSE06 against r²SCAN+rVV10": {"on_each_member's_sign": {"agree": 3, "disagree": 0}, "on_each_pair's_order": {"agree": 2, "disagree": 0, "too_close_to_tell": 1}, "mean_difference": 0.663, "mean_absolute_difference_as_percent_of_the_mean_size": 12.8, "mean_absolute_difference_in_changes_between_members_as_percent_of_their_mean_size": 6.5}}}, {"quantity": "the energy of the change from the bare film, against free NH3 at 0 K, in eV for each (NH3 taken up)", "methods_and_checks": ["Single points, in VASP unless another code is named, on r²SCAN+rVV10 structures that the learned potential PET-MAD searched, at 0 K with static nuclei. One-shot HSE06 is HSE06's energy and levels on r²SCAN+rVV10's orbitals, without self-consistency. r²SCAN+rVV10's adsorption energies of water, with no vibrations, against 10 heats measured on oxides' powders: 39% off on average (our mark is 25%), and 10 are too large in size; the changes between them are 59% off (mark 50%), and 26 of 33 go the right way. This missed our marks. r²SCAN+rVV10's adsorption energies of water and ammonia, with no vibrations, against 6 from thermal desorption off single faces of TiO2 and MgO: 24% off on average (our mark is 25%), and 5 are too large in size; the changes between them are 40% off (mark 50%), and 6 of 6 go the right way. This met our marks. r²SCAN+rVV10's surface energies with water, against 7 measured on powders: 62% off on average (our mark is 25%), and 0 are too large in size; the changes between them are 92% off (mark 50%), and 13 of 17 go the right way. This missed our marks. A search with twice the effort, from another seed, found a lower form, by over 0.02 J/m², in 3 of 34 films with an ending or moved ions that keep their phase. The largest gain was 0.09 J/m², or 8% of their mean surface energy. The records give the forms so found, but a film with no such start may have missed as much."], "members": [{"member": "HfO2", "note": "A film that we count as having left this phase is 0.89 J/m² lower in r²SCAN+rVV10. Any faces with which it leaves its phase are passed over, so its faces needn't be those that it has at other thicknesses.", "r²SCAN+rVV10": -1.049, "r²SCAN": -0.828, "PBEsol": -0.901, "LDA": -1.421, "one-shot HSE06": -0.646, "HSE06": -0.65}, {"member": "ZrO2", "note": "A film that we count as having left this phase is 0.61 J/m² lower in r²SCAN+rVV10. Any faces with which it leaves its phase are passed over, so its faces needn't be those that it has at other thicknesses. The bare film that its change counts from is only metastable, 0.54 J/m² over one that has left the phase, in r²SCAN+rVV10.", "r²SCAN+rVV10": -1.021, "r²SCAN": -0.81, "PBEsol": -0.902, "LDA": -1.417, "one-shot HSE06": -0.662, "HSE06": -0.666}, {"member": "Hf0.5Zr0.5O2", "note": "A film that we count as having left this phase is 0.71 J/m² lower in r²SCAN+rVV10. The first empty level of the film lies so near the vacuum's that it may be a state of the vacuum. Any faces with which it leaves its phase are passed over, so its faces needn't be those that it has at other thicknesses. The bare film that its change counts from is only metastable, 0.64 J/m² over one that has left the phase, in r²SCAN+rVV10.", "r²SCAN+rVV10": -1.038, "r²SCAN": -0.844, "PBEsol": -0.897, "LDA": -1.335, "one-shot HSE06": -0.659, "HSE06": -0.664}], "agreement": {"margin": 0.03, "all methods": {"on_each_member's_sign": {"agree": 3, "disagree": 0}, "on_each_pair's_order": {"agree": 0, "disagree": 1, "too_close_to_tell": 2}}, "r²SCAN against r²SCAN+rVV10": {"on_each_member's_sign": {"agree": 3, "disagree": 0}, "on_each_pair's_order": {"agree": 0, "disagree": 0, "too_close_to_tell": 3}, "mean_difference": 0.209, "mean_absolute_difference_as_percent_of_the_mean_size": 20.1, "mean_absolute_difference_in_changes_between_members_as_percent_of_their_mean_size": null}, "PBEsol against r²SCAN+rVV10": {"on_each_member's_sign": {"agree": 3, "disagree": 0}, "on_each_pair's_order": {"agree": 0, "disagree": 0, "too_close_to_tell": 3}, "mean_difference": 0.136, "mean_absolute_difference_as_percent_of_the_mean_size": 13.1, "mean_absolute_difference_in_changes_between_members_as_percent_of_their_mean_size": null}, "LDA against r²SCAN+rVV10": {"on_each_member's_sign": {"agree": 3, "disagree": 0}, "on_each_pair's_order": {"agree": 0, "disagree": 0, "too_close_to_tell": 3}, "mean_difference": -0.355, "mean_absolute_difference_as_percent_of_the_mean_size": 34.3, "mean_absolute_difference_in_changes_between_members_as_percent_of_their_mean_size": null}, "one-shot HSE06 against r²SCAN+rVV10": {"on_each_member's_sign": {"agree": 3, "disagree": 0}, "on_each_pair's_order": {"agree": 0, "disagree": 0, "too_close_to_tell": 3}, "mean_difference": 0.38, "mean_absolute_difference_as_percent_of_the_mean_size": 36.7, "mean_absolute_difference_in_changes_between_members_as_percent_of_their_mean_size": null}, "HSE06 against r²SCAN+rVV10": {"on_each_member's_sign": {"agree": 3, "disagree": 0}, "on_each_pair's_order": {"agree": 0, "disagree": 0, "too_close_to_tell": 3}, "mean_difference": 0.376, "mean_absolute_difference_as_percent_of_the_mean_size": 36.3, "mean_absolute_difference_in_changes_between_members_as_percent_of_their_mean_size": null}}}, {"quantity": "the mean surface stress, in N/m", "methods_and_checks": ["Single points, in VASP unless another code is named, on r²SCAN+rVV10 structures that the learned potential PET-MAD searched, at 0 K with static nuclei. One-shot HSE06 is HSE06's energy and levels on r²SCAN+rVV10's orbitals, without self-consistency. It hasn't been checked against measurements. A search with twice the effort, from another seed, found a lower form, by over 0.02 J/m², in 3 of 34 films with an ending or moved ions that keep their phase. The largest gain was 0.09 J/m², or 8% of their mean surface energy. The records give the forms so found, but a film with no such start may have missed as much."], "members": [{"member": "HfO2", "note": "A film that we count as having left this phase is 0.89 J/m² lower in r²SCAN+rVV10. Any faces with which it leaves its phase are passed over, so its faces needn't be those that it has at other thicknesses.", "r²SCAN+rVV10": -1.89}, {"member": "ZrO2", "note": "A film that we count as having left this phase is 0.61 J/m² lower in r²SCAN+rVV10. Any faces with which it leaves its phase are passed over, so its faces needn't be those that it has at other thicknesses. The bare film that its change counts from is only metastable, 0.54 J/m² over one that has left the phase, in r²SCAN+rVV10.", "r²SCAN+rVV10": -2.03}, {"member": "Hf0.5Zr0.5O2", "note": "A film that we count as having left this phase is 0.71 J/m² lower in r²SCAN+rVV10. The first empty level of the film lies so near the vacuum's that it may be a state of the vacuum. Any faces with which it leaves its phase are passed over, so its faces needn't be those that it has at other thicknesses. The bare film that its change counts from is only metastable, 0.64 J/m² over one that has left the phase, in r²SCAN+rVV10.", "r²SCAN+rVV10": 1.73}]}]}